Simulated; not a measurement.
{"formula": "Rh2IrZn8", "space_group": "Immm", "property": "relaxed structure and formation energy", "method": {"name": "r²SCAN", "program": "dft", "known_error": "On alloys and other crystals with few anions or none in our tests, it missed measured formation enthalpies by 0.05 eV per atom and volumes by 1.5% on average. Its competing phases and elements may have used any of our builds. Put on one zero, their energies agreed within 0.13 meV per atom in nine of ten, but about one magnetic run in fifty ended in another state."}, "notes": ["A learned potential took the relaxation's first steps, and DFT finished it. No distortion of lower symmetry was looked for, except any that an order of spins or orbitals brings, so the crystal may be unstable against one.", "The values with spin–orbit coupling rest on a further run, with no atom moved. All the others leave it out.", "The hull is built from a list of measured and predicted phases of these elements, in the same method. Most of those were relaxed by a learned potential and then loosely by DFT, which in a few left the potential's cell as it was.", "In our tests the cohesive energies of 22 transition metals missed by 0.4 eV per atom on average, and a compound carries its elements' errors in proportion.", "The states at the Fermi level are averaged over about 0.1 eV.", "A label such as Zn1 counts that element's sites, in the structure's order.", "The formation energy is relative to fcc Rh, fcc Ir and hcp Zn.", "Our list of phases has no other structure of this formula, so none was compared."], "values": {"formation_energy_eV_per_atom": -0.313, "energy_above_hull_meV_per_atom": 53, "cohesive_energy_eV_per_atom": 3.02, "band_gap_eV": 0.0, "states_at_fermi_level_per_eV_per_atom": 0.24, "unenhanced_sommerfeld_coefficient_mJ_per_K2_per_mol_of_atoms": 0.56, "density_g_per_cm3": 9.93, "volume_Å3_per_atom": 14.0, "magnetic_order": "none", "formation_energy_with_spin_orbit_eV_per_atom": -0.309, "band_gap_with_spin_orbit_eV": 0.0, "states_at_fermi_level_with_spin_orbit_per_eV_per_atom": 0.24, "dimensions_of_bonding": 3, "is_polar": false, "nearest_neighbours_Å": {"Zn–Zn": 2.51, "Rh–Zn": 2.57, "Ir–Zn": 2.58}, "neighbours": {"Rh": "10 Zn (6 at 2.57, 2 at 2.59 and 2 at 2.70 Å)", "Ir": "12 Zn (4 at 2.58, 4 at 2.62 and 4 at 2.93 Å)", "Zn1": "7 Zn (1 at 2.51, 4 at 2.61 and 2 at 2.65 Å), 2 Rh at 2.70 Å and 2 Ir at 2.93 Å", "Zn2": "2 Rh at 2.59 Å, 2 Ir at 2.62 Å and 8 Zn (2 at 2.65, 2 at 2.72 and 4 at 2.87 Å)", "Zn3": "3 Rh at 2.57 Å, 1 Ir at 2.58 Å and 6 Zn at 2.61 to 2.87 Å"}, "shortest_distances_of_other_pairs_Å": {"Rh–Ir": 3.21}, "lowest_mixture_of_other_formulas": [{"formula": "RhZn3", "space_group": "I4/mmm", "share_of_atoms": 0.545, "formation_energy_eV_per_atom": -0.386, "structure_is_from": "Alexandria"}, {"formula": "Ir4Zn9", "space_group": "I4/mmm", "share_of_atoms": 0.295, "formation_energy_eV_per_atom": -0.305, "structure_is_from": "our own calculations"}, {"formula": "Rh2Zn5", "space_group": "Pbam", "share_of_atoms": 0.159, "formation_energy_eV_per_atom": -0.411, "structure_is_by_analogy": true}], "energy_above_that_mixture_meV_per_atom": 53}, "structure": {"cell": {"a": 4.104, "b": 6.695, "c": 11.207}, "sites": [["Rh", "4i", 0, 0, 0.2863], ["Ir", "2a", 0, 0, 0], ["Zn", "4h", 0, 0.1872, 0.5], ["Zn", "4j", 0.5, 0, 0.1448], ["Zn", "8l", 0, 0.3004, 0.1438]], "relaxed_in": "r²SCAN", "before_relaxation": {"source": "a calculated one from the Alexandria database", "space_group": "Immm", "cell": {"a": 4.165, "b": 6.803, "c": 11.301}, "sites": [["Rh", "4i", 0, 0, 0.2853], ["Ir", "2a", 0, 0, 0], ["Zn", "4h", 0, 0.1861, 0.5], ["Zn", "4j", 0.5, 0, 0.1442], ["Zn", "8l", 0, 0.3015, 0.143]]}}, "notes_on_the_results": {"notes": ["No lower state came from starting with parallel or opposed spins."]}, "run_times": {"relaxation_and_ground_state": ["The learned potential PET-MAD, first guess at the structure, which DFT may not use (11 atoms): 14 s on 4 vCPUs (AMD EPYC).", "r²SCAN single point, 9 runs (11 atoms): from 9 s (240 k-points, light settings) to 29 s (240 k-points, spin-polarised, light settings) on 4 vCPUs (AMD EPYC), summing to 2.8 min.", "r²SCAN single point, 4 runs (22 atoms, spin-polarised, light settings): from 14 s (120 k-points) to 36 s (180 k-points) on 16 vCPUs (AMD EPYC), summing to 96 s.", "r²SCAN relaxation (11 atoms, 240 k-points, 5 steps): 9 s on 16 vCPUs (AMD EPYC).", "r²SCAN single point with band energies (11 atoms, 300 k-points, bands at 233 k-points): 16 s on 16 vCPUs (AMD EPYC).", "r²SCAN single point with density of states (11 atoms, 135 k-points, 1,080-point k-mesh for the density of states): 12 s on 16 vCPUs (AMD EPYC).", "r²SCAN+SOC single point with density of states (11 atoms, 135 k-points, 1,080-point k-mesh for the density of states): 26 s on 16 vCPUs (AMD EPYC).", "Together these used 54 vCPU-minutes."]}}